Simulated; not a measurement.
{"formula": "Sr3PdAs4", "space_group": "Immm", "property": "Bader charges", "method": {"name": "r²SCAN+rVV10, with Bader's analysis of the density", "program": "our DFT code", "known_error": "In our tests on over 100 crystals, our DFT code's and VASP's mean charges of an element differed by 0.01 e in the median, and by about 0.3 e at most, in perchlorates, where our DFT code's match a calculation with all the electrons."}, "notes": ["A Bader charge is not an oxidation state: in a salt it's usually smaller, and in an alloy it also counts how the atoms share the space.", "Our own script averages the atoms' charges, and gives any maximum of the density on a bond between two like atoms of a non-metal or metalloid to those atoms.", "Electrons between the atoms, as in an electride, count as an atom's unless the density has a maximum there."], "values": {"mean_charges_e": {"Sr": 1.41, "Pd": -0.3, "As": -0.99}, "mean_basin_volumes_Å3": {"Sr": 20.3, "Pd": 24.9, "As": 32.3}}, "structure": {"cell": {"a": 4.752, "b": 5.812, "c": 15.572}, "sites": [["Sr", "2a", 0, 0, 0], ["Sr", "4j", 0.5, 0, 0.3089], ["Pd", "2c", 0.5, 0.5, 0], ["As", "8l", 0, 0.2859, 0.3801]], "relaxed_in": "r²SCAN+rVV10", "starting_structure": "a calculated one from the Alexandria database"}, "ground_state": {"method": "r²SCAN+rVV10", "program": "our DFT code", "energy_above_hull_meV_per_atom": 50, "magnetic_order": "none"}, "run_times": {"this_property": ["Our DFT code, r²SCAN+rVV10 single point with Bader charges (8 atoms, 480 k-points): 12 s on 16 vCPUs (AMD EPYC)."]}}